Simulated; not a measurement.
{"material": "amorphous SiO₂/largely crystalline HfO₂ with an oxide layer of 50% Nd and 50% W", "family": "dipole layers between amorphous silica and largely crystalline hafnia", "design": {"dopant": "W", "codopant": "Nd", "share": 50}, "added_cations_1e14_per_cm2": {"Nd": 3.63, "W": 3.63}, "method": "Learned potentials made this structure. NEP89 quenched the two films, and PET-MAD relaxed them, and then, with every mass set to 25 u, melted the middle of the stack at 5000 K, held it at 3200 K for 4.5 ps, cooled it to 1400 K in 9 ps and then to 100 K, and relaxed it. r²SCAN in our DFT code at 500 eV (PAW, Γ point, dipole correction) then relaxed it for up to 12 steps, towards 0.12 eV/Å. Atoms tagged 0 stayed where the potentials put them, and those tagged 2 moved as one body. The undoped stacks' and crystalline oxides' values were calculated beforehand in our DFT code, with the same PAW files. A threshold shift is the vacuum step of a blank, which is the same stack with a layer of HfO₂, less this stack's. The learned potential is poor for open 4f shells, so it melted La in place of Nd, and only the DFT relaxation tells the two apart. There Nd is trivalent, with its 4f electrons held in the core, so their levels are left out of the gap.", "check_against_measurements": "This method missed its check: for six elements, differences between mean shifts were 0.32 V off, where 0.25 was allowed and predicting no change gives 0.44. That supports a large change's direction, and not its size. The other quantities are unchecked. No measured shift was compared for Nd. No measured shift was compared for W.", "limits": "There is no silicon channel, gate metal or fixed charge, and the layer was put at the interface by hand. The potentials have no explicit long-range electrostatics. PET-MAD's energies favour large dipoles more than r²SCAN's do, so it probably exaggerates differences between layers. The slab's free faces can set its gap. The melt's height is fixed by an assumed volume for each oxide, which the added thickness mostly repeats.", "note": "This is one small glass. Its step scatters from glass to glass by 0.6 to 1.2 V, depending on the layer, so only the mean of many is a prediction. A state's shares are as our DFT code divides it among the atoms, and another division would give other shares.", "caution": "Some of these results are doubtful; see the notes after them.", "zero_of_the_shifts": "The blank only adds HfO₂ to HfO₂, which should shift nothing, yet its vacuum step lies 0.26 ± 0.05 V from that of the stack with no layer, for an unknown cause. So the zero of these shifts is unsure by about that much, and those from the blank were mostly more negative than the measured ones.", "threshold_shift_of_all_cells_V": {"mean": -0.322, "standard_error": 0.081, "cells": 128, "mean_from_the_stack_with_no_layer": -0.058}, "r2SCAN": {"vacuum_step_hafnia_less_silica_eV": -1.194, "slab_gap_eV": 3.707, "highest_filled_state_shares": {"Si": 0.02, "O": 0.95, "Hf": 0.0, "W": 0.01, "Nd": 0.02}, "lowest_empty_state_shares": {"Si": 0.01, "O": 0.39, "Hf": 0.02, "W": 0.55, "Nd": 0.03}, "threshold_shift_V": -0.047, "largest_force_left_eV_per_angstrom": 0.107, "dopants": {"Nd": {"effective_coordination_number": 6.4, "oxygen_bond_angstrom": 2.45, "share_of_its_oxygens_on_Si": 0.14, "share_of_its_oxygens_on_Hf": 0.41}, "W": {"effective_coordination_number": 4.59, "oxygen_bond_angstrom": 1.835, "share_of_its_oxygens_on_Si": 0.2, "share_of_its_oxygens_on_Hf": 0.3}}, "Si_O_Si_bridges": 45, "oxygens_on_one_Si": 6, "O_O_bonds": 0}, "structure_from_the_learned_potentials": {"cell_angstrom": [10.5, 10.5, 30.0], "elements": "Si Si O O O O Si Si O Si Si Si O O Si O O O O O Si Si Si O Si Si O O Si Si O Si O O O O O Si Si O O O O O O O O O O O Si O Si O O O Si O O O Si O O O O O O O O Si Si O O O O O Hf Hf Hf O O O Hf O O O O O Hf O Hf O Hf O O O O Hf O O Hf O Hf Hf Hf O O Hf Hf O Hf O O O O O Hf O O O O O Hf Hf Hf O Hf O Hf O O O O O O Hf O O O O O Hf O Hf O W O Nd O O O O Nd Nd O O Nd O W O O O W O O O W O O O", "tags": "11101110100010000010101010011111000100001110011001001010010111100110010111211111121212222121212112221222111211222212111221212112221111222222112111111111111111111111111111", "positions_angstrom": [[1.268, 1.007, 11.434], [7.956, 1.183, 9.094], [2.438, 5.831, 9.533], [2.651, 1.291, 7.125], [3.431, 8.112, 13.317], [8.406, 9.26, 12.111], [4.355, 8.049, 11.97], [8.625, 1.405, 6.015], [7.39, 6.881, 12.378], [2.862, 2.906, 7.055], [1.826, 6.92, 8.408], [10.411, 3.842, 5.966], [4.848, 6.47, 11.882], [6.499, 3.457, 7.289], [7.624, 4.631, 7.333], [4.256, 3.054, 6.134], [7.015, 5.874, 6.509], [8.949, 10.359, 5.593], [5.752, 8.89, 12.014], [7.37, 8.236, 5.467], [9.217, 0.09, 11.753], [3.783, 0.12, 7.162], [3.573, 4.614, 9.663], [3.461, 9.398, 6.131], [7.233, 8.298, 11.643], [7.291, 8.768, 8.673], [8.755, 1.414, 7.659], [10.297, 2.495, 14.394], [9.724, 2.52, 12.915], [6.666, 4.117, 9.737], [4.717, 2.522, 13.063], [6.262, 5.72, 12.274], [2.096, 7.242, 5.262], [6.136, 8.044, 7.783], [7.091, 1.838, 5.529], [2.333, 3.724, 13.41], [9.135, 4.276, 6.878], [0.604, 6.722, 5.749], [6.324, 7.329, 6.32], [3.176, 3.6, 8.514], [2.661, 1.443, 12.092], [0.303, 10.318, 12.025], [7.093, 2.494, 9.634], [7.843, 4.937, 8.896], [9.776, 2.42, 5.384], [7.393, 8.002, 10.067], [1.538, 8.366, 9.097], [1.421, 3.504, 6.549], [3.222, 7.095, 7.585], [8.698, 3.799, 12.834], [3.409, 7.758, 6.107], [8.639, 8.682, 7.714], [7.571, 3.958, 14.009], [4.869, 7.239, 5.598], [3.411, 8.684, 10.843], [10.0, 7.893, 5.484], [8.78, 8.806, 6.066], [1.756, 0.309, 10.039], [7.026, 10.352, 8.921], [6.709, 4.55, 11.28], [3.26, 2.94, 12.408], [6.346, 4.984, 13.713], [3.474, 3.843, 11.074], [5.224, 0.85, 6.938], [3.758, 9.966, 8.623], [0.276, 2.34, 11.64], [5.189, 4.762, 9.347], [0.204, 5.249, 5.129], [0.657, 6.54, 7.367], [2.608, 9.475, 9.662], [5.748, 2.313, 6.417], [8.998, 0.673, 10.246], [3.751, 6.054, 21.037], [6.286, 2.515, 21.152], [7.99, 2.553, 24.866], [10.079, 2.93, 16.924], [7.506, 6.131, 19.471], [4.912, 4.322, 20.735], [4.925, 7.808, 20.751], [10.486, 5.493, 16.777], [0.977, 0.677, 19.167], [2.74, 6.058, 24.859], [10.153, 7.829, 20.741], [10.432, 2.556, 24.809], [1.725, 0.91, 15.31], [7.992, 6.052, 24.861], [2.734, 9.557, 24.863], [10.386, 7.809, 22.852], [9.137, 7.805, 24.438], [1.068, 4.353, 19.306], [6.55, 9.553, 23.338], [1.038, 2.514, 21.139], [9.138, 0.802, 24.441], [1.047, 6.113, 21.195], [7.663, 4.3, 23.049], [3.475, 7.782, 19.197], [8.802, 7.878, 19.162], [3.884, 0.804, 24.439], [5.136, 0.803, 22.854], [7.665, 0.801, 23.052], [2.352, 2.619, 19.514], [5.137, 7.802, 22.852], [3.884, 7.806, 24.436], [3.886, 4.305, 24.44], [10.113, 0.845, 20.682], [6.312, 9.573, 21.152], [3.513, 4.365, 19.158], [1.301, 6.058, 23.332], [7.592, 9.619, 19.418], [6.27, 6.123, 21.195], [6.55, 6.052, 23.337], [7.664, 7.804, 23.05], [5.136, 4.303, 22.856], [10.388, 0.804, 22.853], [1.053, 9.499, 21.174], [10.433, 6.057, 24.806], [2.342, 6.042, 19.612], [6.207, 0.778, 19.155], [3.791, 2.585, 20.962], [2.414, 7.808, 23.044], [2.415, 0.807, 23.047], [3.787, 9.523, 21.046], [6.549, 2.55, 23.339], [7.508, 2.57, 19.433], [1.298, 9.558, 23.333], [9.007, 2.617, 20.878], [4.917, 0.805, 20.757], [10.428, 9.558, 24.808], [1.301, 2.556, 23.335], [2.739, 2.557, 24.864], [4.373, 0.226, 14.756], [6.245, 7.85, 19.198], [9.01, 6.065, 20.897], [8.888, 4.364, 19.057], [5.175, 9.553, 24.806], [9.137, 4.301, 24.436], [5.181, 2.553, 24.812], [5.183, 6.057, 24.812], [7.986, 9.553, 24.871], [2.415, 4.306, 23.049], [6.348, 4.385, 19.334], [10.169, 4.324, 20.738], [10.387, 4.302, 22.85], [2.365, 9.51, 19.603], [7.546, 9.506, 17.316], [5.09, 1.839, 14.797], [2.736, 5.815, 15.093], [5.162, 9.828, 17.119], [8.002, 6.07, 17.43], [9.048, 9.604, 20.917], [4.027, 2.871, 15.694], [10.262, 10.273, 16.849], [8.446, 1.23, 16.142], [9.738, 7.822, 17.058], [0.927, 7.749, 19.098], [8.733, 1.196, 12.822], [1.583, 3.643, 15.48], [1.268, 8.133, 15.468], [2.857, 7.535, 14.984], [8.73, 0.877, 19.094], [2.537, 9.76, 17.416], [7.624, 3.015, 17.406], [8.995, 4.422, 17.069], [6.128, 1.139, 16.248], [6.956, 2.523, 14.435], [3.52, 0.748, 19.26], [1.402, 0.578, 16.969], [8.372, 4.515, 15.313], [4.153, 7.931, 16.105], [2.079, 2.242, 17.49]]}, "structure_after_r2SCAN": {"cell_angstrom": [10.5, 10.5, 30.0], "elements": "Si Si O O O O Si Si O Si Si Si O O Si O O O O O Si Si Si O Si Si O O Si Si O Si O O O O O Si Si O O O O O O O O O O O Si O Si O O O Si O O O Si O O O O O O O O Si Si O O O O O Hf Hf Hf O O O Hf O O O O O Hf O Hf O Hf O O O O Hf O O Hf O Hf Hf Hf O O Hf Hf O Hf O O O O O Hf O O O O O Hf Hf Hf O Hf O Hf O O O O O O Hf O O O O O Hf O Hf O W O Nd O O O O Nd Nd O O Nd O W O O O W O O O W O O O", "tags": "11101110100010000010101010011111000100001110011001001010010111100110010111211111121212222121212112221222111211222212111221212112221111222222112111111111111111111111111111", "positions_angstrom": [[1.4, 1.095, 11.596], [7.958, 1.197, 9.102], [2.445, 5.815, 9.527], [2.651, 1.291, 7.125], [3.66, 8.277, 13.441], [8.424, 9.462, 12.129], [4.464, 8.123, 12.019], [8.625, 1.405, 6.015], [7.521, 7.018, 12.378], [2.862, 2.906, 7.055], [1.826, 6.92, 8.408], [10.411, 3.842, 5.966], [4.971, 6.553, 11.954], [6.499, 3.457, 7.289], [7.624, 4.631, 7.333], [4.256, 3.054, 6.134], [7.015, 5.874, 6.509], [8.949, 10.359, 5.593], [5.832, 9.0, 11.982], [7.37, 8.236, 5.467], [9.263, 0.288, 11.785], [3.783, 0.12, 7.162], [3.582, 4.59, 9.692], [3.461, 9.398, 6.131], [7.321, 8.427, 11.64], [7.291, 8.768, 8.673], [8.755, 1.414, 7.659], [10.389, 2.609, 14.565], [9.868, 2.684, 13.053], [6.692, 4.14, 9.788], [4.912, 2.657, 13.204], [6.412, 5.831, 12.308], [2.096, 7.242, 5.262], [6.136, 8.044, 7.783], [7.091, 1.838, 5.529], [2.558, 3.912, 13.497], [9.135, 4.276, 6.878], [0.604, 6.722, 5.749], [6.324, 7.329, 6.32], [3.176, 3.6, 8.514], [2.786, 1.511, 12.298], [0.332, 10.46, 12.128], [7.093, 2.51, 9.649], [7.843, 4.937, 8.896], [9.776, 2.42, 5.384], [7.468, 8.049, 10.078], [1.582, 8.377, 9.122], [1.421, 3.504, 6.549], [3.222, 7.095, 7.585], [8.973, 4.071, 12.972], [3.409, 7.758, 6.107], [8.639, 8.682, 7.714], [7.875, 4.309, 14.16], [4.869, 7.239, 5.598], [3.462, 8.658, 10.888], [10.0, 7.893, 5.484], [8.78, 8.806, 6.066], [1.895, 0.332, 10.22], [7.026, 10.352, 8.921], [6.817, 4.636, 11.315], [3.434, 3.015, 12.536], [6.557, 5.185, 13.779], [3.527, 3.803, 11.101], [5.224, 0.85, 6.938], [3.758, 9.966, 8.623], [0.452, 2.46, 11.797], [5.205, 4.753, 9.401], [0.204, 5.249, 5.129], [0.657, 6.54, 7.367], [2.655, 9.478, 9.722], [5.748, 2.313, 6.417], [9.045, 0.768, 10.241], [4.36, 6.836, 21.231], [6.892, 3.274, 21.352], [8.619, 3.32, 25.055], [10.448, 3.61, 16.986], [8.104, 6.863, 19.647], [5.507, 5.101, 20.941], [5.541, 8.585, 20.941], [10.84, 6.143, 16.74], [1.472, 1.244, 19.304], [3.369, 6.824, 25.048], [10.758, 8.572, 20.929], [11.06, 3.322, 24.998], [2.19, 1.586, 15.538], [8.621, 6.818, 25.05], [3.362, 10.323, 25.052], [11.014, 8.575, 23.041], [9.765, 8.572, 24.628], [1.655, 5.164, 19.468], [7.178, 10.319, 23.527], [1.655, 3.254, 21.267], [9.766, 1.569, 24.63], [1.663, 6.885, 21.389], [8.292, 5.066, 23.238], [4.09, 8.562, 19.381], [9.377, 8.598, 19.379], [4.512, 1.571, 24.628], [5.765, 1.57, 23.043], [8.294, 1.567, 23.242], [2.972, 3.442, 19.671], [5.765, 8.569, 23.041], [4.513, 8.572, 24.625], [4.515, 5.072, 24.629], [10.705, 1.588, 20.854], [6.934, 10.3, 21.352], [4.117, 5.146, 19.349], [1.929, 6.824, 23.522], [8.178, 10.369, 19.609], [6.896, 6.921, 21.372], [7.179, 6.818, 23.526], [8.293, 8.571, 23.24], [5.765, 5.07, 23.045], [11.016, 1.571, 23.042], [1.664, 10.233, 21.382], [11.062, 6.824, 24.995], [2.943, 6.827, 19.805], [6.772, 1.491, 19.37], [4.399, 3.386, 21.161], [3.043, 8.575, 23.233], [3.044, 1.574, 23.236], [4.402, 10.294, 21.239], [7.178, 3.317, 23.528], [8.076, 3.316, 19.63], [1.926, 10.324, 23.522], [9.612, 3.369, 21.054], [5.491, 1.585, 20.948], [11.057, 10.324, 24.997], [1.929, 3.323, 23.524], [3.368, 3.323, 25.053], [4.79, 0.525, 15.052], [6.8, 8.632, 19.327], [9.618, 6.785, 21.072], [9.458, 5.092, 19.173], [5.804, 10.319, 24.995], [9.766, 5.068, 24.625], [5.81, 3.319, 25.001], [5.811, 6.823, 25.001], [8.614, 10.32, 25.06], [3.044, 5.073, 23.238], [6.933, 5.141, 19.552], [10.757, 5.072, 20.892], [11.015, 5.069, 23.039], [2.964, 10.27, 19.812], [8.166, 10.145, 17.479], [5.439, 2.179, 14.997], [3.079, 6.167, 15.428], [5.754, 10.138, 17.259], [8.464, 6.789, 17.579], [9.649, 10.359, 21.091], [4.351, 3.266, 15.792], [10.806, 10.881, 17.038], [8.853, 1.818, 16.46], [10.266, 8.494, 17.275], [1.506, 8.469, 19.266], [8.795, 1.448, 12.8], [1.883, 4.044, 15.557], [1.814, 8.62, 15.815], [3.298, 7.879, 15.215], [9.295, 1.632, 19.255], [3.188, 10.476, 17.612], [8.034, 3.702, 17.604], [9.368, 5.107, 17.136], [6.483, 1.604, 16.507], [7.301, 2.874, 14.646], [4.005, 1.566, 19.528], [1.932, 1.208, 17.209], [8.639, 5.058, 15.396], [4.686, 8.311, 16.211], [2.433, 2.953, 17.706]]}, "notes_on_the_results": {"known_limit": "Where our DFT code holds a lanthanide's 4f shell in the core, it uses pslibrary's PAW files with an added f projector. That projector was set by agreement with VASP, so a repeat in VASP isn't wholly independent. "}, "run_times": ["melt and quench of 2 cells with the learned potential PET-MAD, 64 runs (170 atoms): 2,180 to 5,684 s each on 4 vCPUs (AMD EPYC, Intel Xeon).", "r²SCAN relaxation in our DFT code, 128 runs (170 atoms): 143 to 1,262 s each on 16 vCPUs (AMD EPYC, Intel Xeon).", "HSE06 single point in our DFT code, 4 runs (170 atoms): 430 to 771 s each on 16 vCPUs (AMD EPYC, Intel Xeon)."]}